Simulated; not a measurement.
{"formula": "VPd4Al", "space_group": "P4/mmm", "property": "altermagnetism and spin splitting", "method": {"name": "r²SCAN", "program": "dft", "known_error": "Its classing of a given order agreed with a second analysis for all 137 antiferromagnets in our tests, so it is as sure as the calculated order and structure."}, "notes": ["In the calculated order, spins are opposed in half of the V–V pairs at 2.82 Å and in all at 3.99 Å. The real crystal's pattern can be another.", "The remaining notes are on the crystal's structure and ground state.", "r²SCAN can give a metal moments that are too large, or that the real one lacks, and can choose the wrong order."], "caution": "The crystal's structure or ground state is in some doubt; see the notes after the results.", "values": {"is_altermagnet": false, "largest_spin_moment_within_a_sphere_μB": 1.72}, "structure": {"cell": {"a": 2.822, "c": 10.916}, "sites": [["V", "1a", 0, 0, 0], ["Pd", "2g", 0, 0, 0.3521], ["Pd", "2h", 0.5, 0.5, 0.1633], ["Al", "1d", 0.5, 0.5, 0.5]], "relaxed_in": "r²SCAN", "starting_structure": "a calculated one from the Alexandria database"}, "ground_state": {"method": "r²SCAN", "program": "dft", "energy_above_hull_meV_per_atom": 47, "magnetic_order": "antiferromagnetic"}, "notes_on_the_results": {"notes": ["It isn't an altermagnet, since a translation takes one spin's atoms to the other's, which makes the two spins' bands the same at every k-point. None of the orders that were searched is one.", "The remaining notes are on the crystal's structure and ground state.", "In its magnetic order, a distortion strains the crystal by up to 0.3%, which is averaged out in the structure that is given."]}}